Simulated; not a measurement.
{"what": "the Hf 4f XPS line, atom by atom", "series": ["the Hf 4f line in this stack, by the atom's bonds and depth, with typical atoms of the commonest and the most unlike bondings"], "stack": "monoclinic HfO₂(010) between Mo(110) electrodes", "model": "The clean cell has 243 atoms and an area of 107 Å², with sides of 10.6 and 10.2 Å. It repeats the electrode and the oxide with no vacuum, so it's a shorted capacitor with two interfaces, whose outer planes of metal are 21.0 Å apart. The electrode is 5 atomic planes of bcc Mo(110). It's strained by +2.5% and −1.0% in the plane, to fit the oxide, which has r²SCAN's lattice. The oxide has its exact formula, with no further oxygen for the electrode. From interface 1 to 2, its planes of 8 cations have 8, 16, 16, 16, 16, 16, 16 and 8 O atoms before, between and after them. The learned potential PET-MAD annealed its faces from 2200 K, with springs that kept the electrode whole and the layers from mixing. r²SCAN took the lowest of 3 such stacks, tried 14 local disturbances on it (none of the last round lowered it by over 0.06 eV), and relaxed its atoms and period. It is one model, and a real interface has many structures.", "method": "XPS binding energies by ΔSCF in VASP 6.6.1, with plane waves to 420 eV and PAW potentials, in the meta-GGA r²SCAN, the meta-GGA LAK and the GGA PBEsol, each self-consistent. A binding energy is the total energy with one core electron taken from one atom, less the ground state's, with the atoms held. The valence electrons relax about the hole. The hole is spherical and has no spin, and the other core electrons are frozen, so there are no multiplets, spin–orbit splittings, satellites or widths. The structures were relaxed beforehand in our DFT code's r²SCAN. The runs have the one k-point (¼, ¼, 0), 0.2 eV of Gaussian smearing and no spin. The electron goes to the Fermi level, so the cell stays neutral. The hole's periodic images are removed by this study's own model of a Gaussian charge between grounded plates, with the oxide's calculated optical permittivity. The metal's electrons screen the hole, partly on its own atom, whose gain is counted in the bands within about 1 eV of the Fermi level. Holes are made only in the metal and within about 5.5 Å of it, since in so small a cell a further one and its images can pull the oxide's conduction band down to the Fermi level. The PAW files are Hf_sv_GW, Mo_sv and O. Where mixing didn't settle, a run went on by direct minimisation, and any error from FEXCP is that first try's.", "known_errors": "Against measurements, this study's HSE06 values (r²SCAN's at metals) were off on average by 0.32 eV (28.4%) in 55 shifts of atoms at interfaces or defects (with the right sign in 50 of the 51 of 0.3 eV or more), 0.33 eV (12.1%) in 16 shifts between layers (with the right sign in 16 of the 16 of 0.3 eV or more) and 0.42 eV (42% of a typical shift of 1 eV) in 38 lines counted from another element's or from a metal's Fermi level. Our marks are 25% with nine right signs in ten for each of the first two groups, and 0.5 eV for the third. By those, the first misses. Without GeO₂'s values, whose miss led us to change Ge's PAW file, the first group was 0.29 eV (26.6%) off, and the first misses. 49 more measured values have no calculated one. A measured peak's assignment to a bonding is itself often inferred, and some were measured on another shell, as Ga's and Ge's 3d. As a test of the frozen core, HSE06's shifts between gas molecules were set against all-electron ΔSCF in PySCF: Hf 4f was, on average over 3 shifts, 0.29 eV (21%) too large. The oxide's binding energies include this model's interface dipole, and are probably too high: against 18 measurements, such stacks' barriers for electrons in our DFT code's HSE06 were 0.8 eV off on average (25%) with oxidised interfaces and 1.3 eV (42%) with stoichiometric ones, mostly too low. In r²SCAN, in two stacks on Ru, a 4 × 4 mesh of k-points lowered the metal's line by 0.12 to 0.13 eV, which can be most of a metal atom's shift, and six of the oxide's by up to 0.06 eV (6% of a shift of 1 eV). In four stacks, twice the area moved eight of the oxide's lines by −0.07 to +0.12 eV. It raised most those whose hole draws part of an electron into the oxide, as happens where the barrier is low. ", "notes": ["No value is given where the hole and its periodic images pull an empty level of the oxide down to the Fermi level, and so draw electrons from the metal, which sudden photoemission need not do. That is so in r²SCAN, LAK and PBEsol for Hf108.", "A hole within 3.5 Å of the metal can take much of an electron from it. Its value is then that of this well-screened state, which lies up to about 1 eV under the poorly screened one, may hold only part of the line's intensity, and doesn't count in a mean line. That is so in r²SCAN, LAK and PBEsol for Hf90, Hf231, Hf234, Hf233 and Hf232."], "conventions": "A shift is positive where the binding energy is higher, and counts from a layer's mean line in the clean stack: Hf 4f from that of the monoclinic HfO₂(010). A mean line is that of the layer's regular inner atoms, with their mean initial state and the mean screening of up to three of them. In the oxide they are those 3 to 5.5 Å from the metal, which screens them more than it would a thick film, and so unevenly that this zero is uncertain by a few tenths of an eV. A shift's initial-state part is that of the core's Kohn–Sham level in the ground state, and its final-state part is the rest, which comes from how the hole is screened. Each binding energy is calculated as a difference from the same line in a gas. A shift uses no measured value. Bader charges are our DFT code's, in r²SCAN, without the hole. Atoms keep their numbers in the clean stack. A depth counts from the plane that divides two layers, which an interface's own atoms can lie on either side of.", "mean_lines": [{"line": "Hf 4f", "layer": "monoclinic HfO₂(010)", "inner_atoms": 10, "of_which_a_hole_counts_in_the_mean": 0, "shift_eV": "the zero", "standard_deviation_of_their_initial_state_shifts_in_PBEsol_eV": 0.03}], "atoms_with_a_hole": [{"atom": "Hf90", "place": "2.8 Å into the monoclinic HfO₂(010) from the electrode's outer plane at interface 1", "bonds_angstrom": {"O82": 2.052, "O94": 2.118, "O106": 2.124, "O96": 2.169, "O100": 2.304, "Mo65": 3.126, "Mo69": 3.422}, "bader_charge": 2.3, "Hf 4f binding energy from the Fermi level, less that of gaseous HfF₄ from the vacuum, eV": {"r²SCAN": -9.13, "LAK": -9.04, "PBEsol": -9.0}, "its_gain_of_electrons_with_the_hole_in_r²SCAN": 0.5}, {"atom": "Hf108", "place": "5.1 Å into the monoclinic HfO₂(010) from the electrode's outer plane at interface 1", "bonds_angstrom": {"O92": 2.053, "O116": 2.063, "O102": 2.156, "O105": 2.164, "O120": 2.167, "O125": 2.212, "O99": 2.227}, "bader_charge": 2.73}, {"atom": "Hf231", "place": "2.9 Å into the monoclinic HfO₂(010) from the electrode's outer plane at interface 2", "bonds_angstrom": {"O239": 2.032, "O227": 2.086, "O215": 2.15, "O220": 2.164, "O217": 2.208, "O242": 2.326}, "bader_charge": 2.46, "Hf 4f binding energy from the Fermi level, less that of gaseous HfF₄ from the vacuum, eV": {"r²SCAN": -9.02, "LAK": -8.91, "PBEsol": -8.92}, "its_gain_of_electrons_with_the_hole_in_r²SCAN": 0.37}, {"atom": "Hf234", "place": "2.6 Å into the monoclinic HfO₂(010) from the electrode's outer plane at interface 2", "bonds_angstrom": {"O226": 2.017, "O218": 2.084, "O222": 2.086, "O238": 2.124, "Mo9": 2.965, "Mo10": 3.316}, "bader_charge": 2.19, "Hf 4f binding energy from the Fermi level, less that of gaseous HfF₄ from the vacuum, eV": {"r²SCAN": -9.49, "LAK": -9.4, "PBEsol": -9.31}, "its_gain_of_electrons_with_the_hole_in_r²SCAN": 0.53}, {"atom": "Hf233", "place": "2.5 Å into the monoclinic HfO₂(010) from the electrode's outer plane at interface 2", "bonds_angstrom": {"O225": 1.977, "O221": 2.043, "O236": 2.116, "O242": 2.119, "O217": 2.403}, "bader_charge": 2.41, "Hf 4f binding energy from the Fermi level, less that of gaseous HfF₄ from the vacuum, eV": {"r²SCAN": -9.03, "LAK": -8.91, "PBEsol": -8.95}, "its_gain_of_electrons_with_the_hole_in_r²SCAN": 0.44}, {"atom": "Hf232", "place": "2.5 Å into the monoclinic HfO₂(010) from the electrode's outer plane at interface 2", "bonds_angstrom": {"O224": 2.001, "O240": 2.027, "O220": 2.05, "O243": 2.086, "O216": 2.465, "Mo15": 3.455}, "bader_charge": 2.35, "Hf 4f binding energy from the Fermi level, less that of gaseous HfF₄ from the vacuum, eV": {"r²SCAN": -9.44, "LAK": -9.32, "PBEsol": -9.32}, "its_gain_of_electrons_with_the_hole_in_r²SCAN": 0.47}], "PBEsol's initial-state shifts of all the Hf atoms, with no hole": [{"layer": "monoclinic HfO₂(010)", "bonded_to": "four O and two Mo", "atoms": 1, "mean_eV": -0.42}, {"layer": "monoclinic HfO₂(010)", "bonded_to": "five O and two Mo", "atoms": 2, "mean_eV": -0.26, "range_eV": [-0.32, -0.2]}, {"layer": "monoclinic HfO₂(010)", "bonded_to": "five O and one Mo", "atoms": 3, "mean_eV": -0.5, "range_eV": [-0.57, -0.44]}, {"layer": "monoclinic HfO₂(010)", "bonded_to": "six O and one Mo", "atoms": 1, "mean_eV": -0.46}, {"layer": "monoclinic HfO₂(010)", "bonded_to": "five O", "atoms": 4, "mean_eV": -0.13, "range_eV": [-0.21, -0.09]}, {"layer": "monoclinic HfO₂(010)", "bonded_to": "six O", "atoms": 2, "mean_eV": -0.48, "range_eV": [-0.68, -0.28]}, {"layer": "monoclinic HfO₂(010)", "bonded_to": "seven O", "atoms": 43, "mean_eV": -0.04, "range_eV": [-0.29, 0.2]}], "median minutes for one hole on 32 CPUs, with each functional starting from the last one's orbitals": {"PBEsol": 17.0, "r²SCAN": 7.3, "LAK": 9.4}, "run_times": ["single points of the ground state in VASP, in PBEsol, then r²SCAN, then LAK (243 atoms): 4,722 s on 32 vCPUs (AMD EPYC).", "single points with a core hole in VASP, in PBEsol, then r²SCAN, then LAK, 6 runs (243 atoms): 1,428 to 3,997 s each on 32 vCPUs (AMD EPYC, Intel Xeon)."]}